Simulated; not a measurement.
{"fragment": "Al(CH3)2Cl2", "formula": "AlC2H6Cl2", "face": "Al₃Sc(111)", "about": "Part of a network of reactions for the thermal atomic layer deposition of Al3Sc on itself. The slab was cut from the crystal at rev-vdW-DF2's lattice (a = 4.094 Å), and is 7.3 Å thick, with its lowest 50% of atoms held and Al and Sc outermost. In rev-vdW-DF2 it had the lowest surface energy of 9 endings of 5 low-index faces that aren't polar, each in its smallest cell, at chemical potentials midway between those of the film's equilibria with its two neighbouring solids. In rev-vdW-DF2's tests of this slab with Cl, CO and an adatom, a finer k-mesh than the energies' moved an energy of adsorption by up to 0.03 eV (2.3%), a wider cell (where the site was the same) by 0.04 eV (2.8%), and more held layers by 0.11 eV (7.6%), where the percentages are of those energies' mean size.", "method": "Plane-wave PAW DFT. rev-vdW-DF2 made the structures and vibrations, from starts that learned potentials proposed, and r²SCAN+rVV10, optB88-vdW and RPBE are single points on those structures. optB88-vdW is close kin to rev-vdW-DF2, so their agreement shows little, and RPBE has no dispersion, so it binds large fragments too weakly. A star marks what is adsorbed. Each fragment is alone in its cell on a clean face, where a film that grows is crowded and rough. Energies are electronic, with no zero-point energy unless they say so. The slab is Al48Sc16, with its lowest 32 atoms held, in a cell of 1.16 nm² by 27.5 Å, with a dipole correction. Its k-mesh is 2×2 shifted for structures and 3×3 shifted for energies, which are extrapolated from a Gaussian smearing of 0.2 eV. Each energy had a search for lower electronic states. rev-vdW-DF2's also tested for a magnet, and the other methods have spin only where it found one. Free molecules and solids were relaxed in rev-vdW-DF2 too, in cells and meshes of their own, and each method has one cutoff for them and the slab. Atoms count as bonded within 1.22 times the sum of their covalent radii plus 0.1 Å, and hollows of different stacking aren't told apart. Wavenumbers are with the slab held still, so by the reduced mass the stretch of a bond to one of its atoms is too low, by up to about half where that atom is much the lighter.", "search": "The learned potential PET-MAD relaxed 112 starts, which were made by docking it at random sites. It then tried 96 changes to the lowest. Another learned potential relaxed 144 more starts. DFT relaxed 5 of the proposed structures.", "known_errors": ["Against 9 binding energies of H, O and small molecules on Ru, Rh and Ir, derived from measurements, the mean absolute error was 0.33 eV (29% of the mean size) in rev-vdW-DF2, 0.49 (43%) in r²SCAN+rVV10, 0.33 (29%) in optB88-vdW and 0.29 (25%) in RPBE. In rev-vdW-DF2, all of them were too strong. RPBE's error is mostly that of NH₃ and two alkanes, which it binds too weakly or not at all. In rev-vdW-DF2, 7 differences between them of over 0.2 eV (0.61 on average) were 25% off, and 100% had the right sign. So rev-vdW-DF2 missed our pass mark (0.2 eV and 25%, with differences under 50% off and 85% right in sign). Trends between faces are barely tested. No measured case had a halogen, a precursor or a large ligand, or was on Mo or a compound.", "In all 26 whole reactions that were checked against tabulated enthalpies (of metal halides, carbonyls and RuO₄), all four methods put the way from the gaseous precursor to the film too far uphill, by a mean 1.6 to 1.9 eV a molecule (47% to 57% of the mean size). Their spread doesn't show this error, and how it's shared among the steps is unknown.", "A random 75 early fragments were searched again, about three times as hard and from another seed. In rev-vdW-DF2 that found a state over 0.1 eV lower (3% of a mean formation energy) in 6 of them, by at most 0.8 eV. The larger ones among them had had about 50 to 65 starts on PET-MAD, where later ones have 112."], "first_starts_that_became_something_else_on_PET-MAD": {"Al(CH3)2Cl* + Cl*": 73, "Al(CH3)Cl2* + CH3*": 2, "Al(CH3)Cl* + CH3* + Cl*": 1}, "formation_energy_eV": {"reaction": "Al(solid) + 2 CH4(g) + 2 HCl(g) → Al(CH3)2Cl2* + 2 H2(g)", "rev-vdW-DF2": -2.65, "r²SCAN+rVV10": -2.66, "optB88-vdW": -3.06, "RPBE": -1.4, "range": "1.66 eV, 68% of their mean size (0.41 eV without RPBE)", "signs": "agree"}, "in_rev-vdW-DF2": {"bonded": "Cl to 1 Sc (×2)", "bonds_to_the_slab_Å": {"Cl10–Sc(s)": [2.64], "Cl11–Sc(s)": [2.62]}, "own_bonds_Å": {"Al1–C2": 1.95, "Al1–C6": 1.95, "Al1–Cl10": 2.35, "Al1–Cl11": 2.34}, "bader_charge_e": -0.82, "bader_charges_e": {"Al1": 2.29, "C2": -0.72, "C6": -0.71, "Cl10": -0.82, "Cl11": -0.82}, "work_function_eV": {"clean": 4.43, "with_it": 4.56}, "d_band_centre_of_the_bonded_atoms_when_clean_eV": 1.95, "largest_move_of_a_slab_atom_Å": 0.31, "wavenumbers_cm-1": "27 36 40 56 82 91 94 117 119 124 163 180 189 268 286 560 592 623 681 702 707 1181 1188 1393 1393 1402 1405 2916 2932 2989 2998 3007 3010", "poses_and_their_eV_above_it_on_the_structures_mesh": [["Cl to 1 Sc (×2)", 0.0], ["Cl to 1 Sc (×2)", 0.03], ["Cl to 1 Sc (×2)", 0.05]], "structure_Å": "Al1 0.00 0.00 3.63; C2 1.72 0.92 3.72; H3 2.11 1.20 2.73; H4 2.48 0.28 4.21; H5 1.63 1.85 4.31; C6 -1.10 -0.64 5.11; H7 -1.40 0.20 5.77; H8 -0.55 -1.36 5.73; H9 -2.02 -1.13 4.75; Cl10 0.31 -1.95 2.36; Cl11 -1.47 1.36 2.43; Sc(s) 1.30 -2.57 -0.01; Sc(s) -1.54 2.35 0.00"}, "doubts": ["Some of these results are doubtful; see the notes after them."], "notes_on_the_results": {"doubts": ["In DFT 1 of its 5 starts didn't stay whole, and the lowest of those became Al(CH3)2Cl* + Cl*, so this minimum may be a high and short-lived one, whose energy is no guide to how strongly the face binds it."]}, "run_times": ["a search for a fragment's poses with the learned potential PET-MAD (75 atoms): 761 s on 16 vCPUs (AMD EPYC).", "relaxations with a learned potential, and not DFT (75 atoms): 19 s on one shared H100.", "rev-vdW-DF2 relaxation of a slab, 6 runs (64 to 75 atoms): 17 to 300 s each on 16 vCPUs (AMD EPYC).", "rev-vdW-DF2 single point on a slab, with a search for lower electronic states, 3 runs (64 to 75 atoms): 16 to 323 s each on 16 vCPUs (AMD EPYC).", "r²SCAN+rVV10 single point on a slab, with a search for lower electronic states, 2 runs (64 to 75 atoms): 87 to 117 s each on 16 vCPUs (AMD EPYC).", "optB88-vdW single point on a slab, with a search for lower electronic states, 2 runs (64 to 75 atoms): 23 to 50 s each on 16 vCPUs (AMD EPYC).", "RPBE single point on a slab, with a search for lower electronic states, 2 runs (64 to 75 atoms): 19 to 40 s each on 16 vCPUs (AMD EPYC).", "rev-vdW-DF2 force constants of an adsorbate by finite differences in the DFT code, 2 runs (75 atoms): 352 to 510 s each on 16 vCPUs (AMD EPYC)."]}